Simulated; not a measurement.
{"formula": "Sr2LuNbO6", "space_group": "P2_1/c", "property": "relaxed structure and formation energy", "method": {"name": "r²SCAN", "program": "dft", "known_error": "On oxides and halides in our tests, it missed measured formation enthalpies by 0.07 eV per atom and volumes by 1% on average. Its competing phases and elements may have used any of our builds. Put on one zero, their energies agreed within 0.13 meV per atom in nine of ten, but about one magnetic run in fifty ended in another state."}, "notes": ["A learned potential took the relaxation's first steps, and DFT finished it. No distortion of lower symmetry was looked for, except any that an order of spins or orbitals brings, so the crystal may be unstable against one.", "The hull is built from a list of measured and predicted phases of these elements, in the same method. Most of those were relaxed by a learned potential and then loosely by DFT, which in a few left the potential's cell as it was.", "In our tests the cohesive energies of 22 transition metals missed by 0.4 eV per atom on average, and a compound carries its elements' errors in proportion.", "A label such as O1 counts that element's sites, in the structure's order.", "The formation energy is relative to fcc Sr (ferromagnetic in r²SCAN, unlike the real metal; the moments lower that metal by about 8 meV per Sr atom), hcp Lu (ferromagnetic in r²SCAN, unlike the real metal; the moments lower that metal by about 25 meV per Lu atom), bcc Nb and O₂ molecules.", "In a wide-gap oxide of Ti, V, Nb, Ta, Mo or W, the gap in r²SCAN is typically 0 to 15% below the measured edge of absorption, by our tests."], "caution": "Some of these results are doubtful; see the notes after them.", "structure": {"cell": {"a": 5.774, "b": 5.826, "c": 10.004, "beta": 125.1}, "sites": [["Sr", "4e", 0.2569, 0.0327, 0.7498], ["Lu", "2a", 0, 0, 0], ["Nb", "2d", 0.5, 0, 0.5], ["O", "4e", 0.1878, 0.0193, 0.2625], ["O", "4e", 0.2648, 0.7023, 0.0383], ["O", "4e", 0.3402, 0.2255, 0.0407]], "relaxed_in": "r²SCAN", "before_relaxation": {"source": "a calculated one from the Materials Project", "space_group": "P2_1/c", "cell": {"a": 5.854, "b": 5.853, "c": 10.131, "beta": 125.15}, "sites": [["Sr", "4e", 0.2556, 0.0256, 0.7527], ["Lu", "2a", 0, 0, 0], ["Nb", "2d", 0.5, 0, 0.5], ["O", "4e", 0.1884, 0.0141, 0.2604], ["O", "4e", 0.2647, 0.7036, 0.0398], ["O", "4e", 0.335, 0.2198, 0.0345]]}}, "values": {"formation_energy_eV_per_atom": -3.401, "energy_above_hull_meV_per_atom": 0, "cohesive_energy_eV_per_atom": 6.54, "band_gap_eV": 3.63, "gap_is_direct": true, "least_direct_gap_eV": 3.63, "density_g_per_cm3": 6.5, "volume_Å3_per_atom": 13.77, "magnetic_order": "none", "dimensions_of_bonding": 3, "is_polar": false, "nearest_neighbours_Å": {"Nb–O": 1.99, "Lu–O": 2.19, "Sr–O": 2.52}, "neighbours": {"Sr": "10 O (8 at 2.52 to 2.89 and 2 at 3.25 to 3.29 Å) [2 more O at 3.45 to 3.47 Å]", "Lu": "6 O (2 at 2.19 and 4 at 2.20 Å) [LuO₆ octahedron]", "Nb": "6 O (2 at 1.99 and 4 at 2.00 Å) [NbO₆ octahedron]", "O1": "1 Nb at 2.00 Å, 1 Lu at 2.19 Å and 4 Sr (2 at 2.52 to 2.65 and 2 at 3.25 to 3.29 Å)", "O2": "1 Nb at 1.99 Å, 1 Lu at 2.20 Å and 3 Sr (1 at 2.54, 1 at 2.79 and 1 at 2.89 Å)", "O3": "1 Nb at 2.00 Å, 1 Lu at 2.20 Å and 3 Sr (1 at 2.54, 1 at 2.78 and 1 at 2.89 Å)"}, "shortest_distances_of_other_pairs_Å": {"Sr–Lu": 3.41, "Sr–Nb": 3.41}, "lowest_mixture_of_other_formulas": [{"formula": "Sr5Nb4O15", "space_group": "P-3c1", "share_of_atoms": 0.4, "formation_energy_eV_per_atom": -3.215, "structure_is_from": "the Materials Project"}, {"formula": "SrLu2O4", "space_group": "Pnma", "share_of_atoms": 0.35, "formation_energy_eV_per_atom": -3.634, "structure_is_from": "the Materials Project"}, {"formula": "Sr4Nb2O9", "space_group": "P6_3/m", "share_of_atoms": 0.25, "formation_energy_eV_per_atom": -3.182, "structure_is_from": "the Materials Project"}], "energy_above_that_mixture_meV_per_atom": -47}, "notes_on_the_results": {"notes": ["Through its 10 O, Sr shares faces with 2 Sr, 2 Lu and 2 Nb, edges with 4 Sr, 2 Lu and 2 Nb, and corners with 8 Sr. Through its 6 O, Lu shares faces with 4 Sr, edges with 4 Sr, and corners with 6 Nb. Through its 6 O, Nb shares faces with 4 Sr, edges with 4 Sr, and corners with 6 Lu.", "Learned potentials relaxed some other structures of this formula and put them higher, and DFT didn't calculate them, so one may still be lower. The nearest is in space group Fm-3m, and is estimated to lie about 50 meV per atom higher.", "The relaxed crystal is itself among the listed phases, one from the Materials Project, and the Materials Project or the COD lists a sample in its space group.", "No moments survive from a start with parallel spins.", "The band gap is direct, at Γ."]}, "run_times": {"relaxation_and_ground_state": ["r²SCAN single point (20 atoms, 36 k-points, spin-polarised): 27 s on 4 vCPUs (AMD EPYC).", "r²SCAN single point (20 atoms, 150 k-points): 13 s on 16 vCPUs (AMD EPYC).", "r²SCAN relaxation (20 atoms, 36 k-points, 5 steps): 11 s on 16 vCPUs (AMD EPYC).", "r²SCAN single point with band energies, 2 runs (20 atoms, 36 k-points): 7 s (bands at 36 k-points) and 14 s (bands at 96 k-points) on 16 vCPUs (AMD EPYC).", "Together these used 14 vCPU-minutes."]}}